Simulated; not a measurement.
{"step": "CH3OH* → CH3O* + H*", "covered_by": "C2H5*, 8 in the cell, or 5.9 a nm²", "face": "Ru(10-15)", "about": "Part of a network of reactions for the thermal atomic layer deposition of Ru on itself. The slab was cut from the crystal at rev-vdW-DF2's lattice (a = 2.711, c = 4.276 Å), and is 7.2 Å thick, with its lowest 50% of atoms held. It has narrow (0001) terraces, between steps of both close-packed sorts. In rev-vdW-DF2's tests of this slab with Cl, CO and an adatom, a finer k-mesh than the energies' moved an energy of adsorption by up to 0.01 eV (0.6%), a wider cell (where the site was the same) by 0.01 eV (0.6%), and more held layers by 0.13 eV (7.0%), where the percentages are of those energies' mean size.", "method": "Plane-wave PAW DFT in our DFT code. rev-vdW-DF2 made the structures and vibrations, from starts that learned potentials proposed, and r²SCAN+rVV10, optB88-vdW and RPBE are single points on those structures. optB88-vdW is close kin to rev-vdW-DF2, so their agreement shows little. RPBE has no dispersion, so it binds large fragments too weakly, to the slab and to each other. A star marks what is adsorbed. Energies are electronic, with no zero-point energy unless they say so. PET-MAD ran with D3 dispersion. The slab is Ru80, with its lowest 40 atoms held, in a cell of 1.35 nm² by 25 Å, with a dipole correction. Its k-mesh is 2×2 shifted for structures and 3×3 for energies, which are extrapolated from a Gaussian smearing of 0.2 eV. Each energy had a search for lower electronic states. rev-vdW-DF2's also tested for a magnet, and the other methods have spin only where it found one. In a bond or a structure the slab's atoms are marked (s) and the layer's (l), and z is from the slab's highest atom under the layer alone. Atoms count as bonded within 1.22 times the sum of their covalent radii plus 0.1 Å, and hollows of different stacking aren't told apart. Wavenumbers are with the slab held still, so by the reduced mass the stretch of a bond to one of its atoms is too low, by up to about half where that atom is much the lighter. The layer is held still too, so the stretch of a heavy atom's bond to one of its light atoms can be several times too low. The layer's copies are spectators, and whatever the equation names is added to them. Every structure has that same count, which stay whole on the slab but are arranged anew, and its energy is taken against the layer alone, as its own search arranged it, which needn't be the lowest way. What is added can squeeze the spectators into the rest of a small cell, which can cost more than on a wide face at this coverage. Only a metal atom that is added, bare or in a complex, may bond to spectators, and not if one of its ligands is their like. Any other bond to one counts as another species, and so as another step. Whether such a layer would form, or last at a process's temperature, isn't tested here. Each reactant and product is at its lowest found, in a cell of its own with the whole layer.", "the_layer_alone_in_rev-vdW-DF2": {"copies_by_their_bonds": {"C to 2 Ru; H to 1 Ru": 3, "C to 1 Ru": 2, "C to 3 Ru; H to 1 Ru (×2)": 1, "C to 2 Ru": 1, "C to 3 Ru": 1}}, "search": "The learned potential PET-MAD began 18 scans and 40 guesses with the bonds half made, tried tops in 80 further arrangements of the spectators, and refined the lowest. DFT tried 3 of its lowest paths, and a lower one may exist. Moves between sites, of the spectators too, are taken to be faster than the step.", "known_errors": ["Against 15 barriers of small molecules on Ru, Rh, Ir and NiAl, derived from measurements (three are those of functionals that match molecular beams, one of them RPBE), the mean absolute error was 0.41 eV (46% of the mean size) in rev-vdW-DF2, 0.50 (55%) in r²SCAN+rVV10, 0.35 (39%) in optB88-vdW and 0.16 (18%) in RPBE. On average rev-vdW-DF2 put the 7 from the gas 0.56 eV (77%) too low, the 5 splittings on the surface 0.29 eV (31%) too low and the 3 recombinations 0.28 eV (22%) too high. In rev-vdW-DF2, 29 differences between them of over 0.2 eV (0.87 on average) were 58% off, and 86% had the right sign. So rev-vdW-DF2 missed our pass mark (0.2 eV and 25%, with differences under 50% off and 85% right in sign). RPBE met it. Trends between faces are barely tested. No measured case had a halogen, a precursor or a large ligand, or was on Mo or a silicide.", "That check is of clean faces. Among spectators only two values were checked, water's binding among O on Ru and CO's barrier to burning among O on Rh (with 0.44 of a layer, against the measured 0.5), and the mean absolute error was 0.18 eV (20% of the mean size) in rev-vdW-DF2, 0.33 (37%) in r²SCAN+rVV10, 0.18 (21%) in optB88-vdW and 0.27 (30%) in RPBE. These are too few for a pass.", "A lower arrangement may exist. A fragment that is no step's reactant has seldom had such a start.", "Of 161 random states and tops on covered faces, a search twice as long from another seed found one lower by over 0.1 eV for 29 (18%), by 1.12 eV at most, and only a higher one for 25. It found one for 1 of the 2 that had none.", "In 14 random cases with no spin in the narrower cells, VASP's r²SCAN+rVV10 gave the saddles' heights over their two ends within 0.008 eV of this program's on average (1.0% of their mean size), and 0.04 eV at worst."], "outcome": "The top is a saddle that was converged on DFT's forces, with a negative curvature along its mode. DFT relaxations from its two sides gave the structures before and after it. Those could stop at 0.05 eV/Å, so either may be a shelf and no true minimum.", "top_above_the_reactants_eV": {"covered": {"rev-vdW-DF2": 0.65, "r²SCAN+rVV10": 0.68, "optB88-vdW": 0.6, "RPBE": 0.83, "range": "0.23 eV, 33% of their mean size (0.08 eV without RPBE)"}, "clean": {"rev-vdW-DF2": 0.4, "r²SCAN+rVV10": 0.45, "optB88-vdW": 0.46, "RPBE": 0.58}}, "top_above_the_free_molecule_eV": {"covered": {"rev-vdW-DF2": 0.12, "r²SCAN+rVV10": -0.03, "optB88-vdW": 0.09, "RPBE": 1.52, "range": "1.55 eV, 352% of their mean size (0.15 eV without RPBE)", "signs": "too near zero to tell"}, "clean": {"rev-vdW-DF2": -0.62, "r²SCAN+rVV10": -0.74, "optB88-vdW": -0.58, "RPBE": 0.17}}, "top_above_the_products_eV": {"covered": {"rev-vdW-DF2": 1.0, "r²SCAN+rVV10": 1.13, "optB88-vdW": 1.01, "RPBE": 0.95, "range": "0.18 eV, 18% of their mean size (0.13 eV without RPBE)"}, "clean": {"rev-vdW-DF2": 1.23, "r²SCAN+rVV10": 1.34, "optB88-vdW": 1.29, "RPBE": 1.33}}, "reaction_energy_eV": {"covered": {"rev-vdW-DF2": -0.35, "r²SCAN+rVV10": -0.45, "optB88-vdW": -0.41, "RPBE": -0.11, "range": "0.34 eV, 103% of their mean size (0.10 eV without RPBE)", "signs": "agree"}, "clean": {"rev-vdW-DF2": -0.82, "r²SCAN+rVV10": -0.89, "optB88-vdW": -0.83, "RPBE": -0.75}}, "rise_of_the_top_from_the_clean_face_eV": {"rev-vdW-DF2": 0.74, "r²SCAN+rVV10": 0.71, "optB88-vdW": 0.67, "RPBE": 1.35, "range": "0.68 eV, 78% of their mean size (0.07 eV without RPBE)", "signs": "agree"}, "rates": {"about": "By transition-state theory, at kT/h over the highest in free energy of the top and the two sides, with no tunnelling, diffusion or count of equivalent paths. Where two fragments meet, a constant is per site, and is to be multiplied by both coverages. The adsorbate's atoms vibrate harmonically on a rigid slab, with imaginary modes and those under 50 cm⁻¹ raised to that, which understates the entropy of what is loosely bound. They leave out the layer's own vibrations and the entropy of its arrangements.", "°C": [200, 300, 400], "forward": {"rev-vdW-DF2_zero_point_change_to_the_top_eV": -0.22, "rev-vdW-DF2_prefactor_over_the_top_at_300_°C_per_s": "3.7e+12", "log10_rate_constant_per_s": {"rev-vdW-DF2": [7.9, 8.8, 9.4], "r²SCAN+rVV10": [7.5, 8.5, 9.1], "optB88-vdW": [8.5, 9.2, 9.8], "RPBE": [5.9, 7.1, 8.0], "range": [2.6, 2.1, 1.8], "range_without_RPBE": [1.0, 0.7, 0.7]}}, "backward": {"rev-vdW-DF2_zero_point_change_to_the_top_eV": -0.1, "rev-vdW-DF2_prefactor_over_the_top_at_300_°C_per_s": "1.8e+13", "log10_rate_constant_per_s": {"rev-vdW-DF2": [3.6, 5.4, 6.6], "r²SCAN+rVV10": [2.3, 4.2, 5.7], "optB88-vdW": [3.5, 5.3, 6.5], "RPBE": [4.2, 5.9, 7.0], "range": [1.9, 1.7, 1.3], "range_without_RPBE": [1.3, 1.2, 0.9]}}, "from_the_gas": {"about": "Of an ideal gas that is trapped at every collision, and then either leaves or takes this step, on 15 sites a nm². It assumes a free way to where the path begins, which may be a ready hole in the layer, so the real chance may be orders of magnitude lower.", "collisions_per_site_and_s_at_10_Pa": [14000.0, 13000.0, 12000.0], "log10_chance_per_collision_if_the_way_in_is_free": {"rev-vdW-DF2": [-3.9, -3.8, -3.7], "r²SCAN+rVV10": [-2.3, -2.5, -2.6], "optB88-vdW": [-3.6, -3.6, -3.5], "RPBE": [-18.8, -16.1, -14.2], "range": [16.5, 13.6, 11.6], "range_without_RPBE": [1.6, 1.3, 1.1]}}}, "in_rev-vdW-DF2": {"apart": {"CH3OH*": "O to 1 Ru", "CH3O*": "O to 2 Ru", "H*": "H to 2 Ru"}, "along_the_path": {"before": {"eV_against_the_top_on_the_structures_mesh": -0.6, "parting_O5–H6_Å": 0.99, "bonded": "O to 1 Ru"}, "top": {"eV_against_the_top_on_the_structures_mesh": 0.0, "parting_O5–H6_Å": 1.42, "bonded": "O to 1 Ru; H to 1 Ru"}, "after": {"eV_against_the_top_on_the_structures_mesh": -0.74, "parting_O5–H6_Å": 3.49, "bonded": "O to 1 Ru; H to 3 Ru"}}, "at_the_top": {"bonds_to_the_slab_Å": {"O5–Ru(s)": [2.17], "H6–Ru(s)": [1.89]}, "own_bonds_Å": {"C1–H2": 1.11, "C1–H3": 1.11, "C1–H4": 1.1, "C1–O5": 1.41}, "bader_charge_e": -0.38, "bader_charges_e": {"C1": 0.51, "H2": -0.01, "H3": 0.01, "H4": -0.01, "O5": -1.01, "H6": 0.13}, "work_function_eV": {"the_layer_alone": 3.86, "with_it": 3.81}, "wavenumbers_cm-1": "1074i 125 176 181 229 281 316 597 867 1026 1111 1128 1384 1414 1423 2803 2899 2964", "to_the_nearest_spectators_Å": ["H4–H(l) 2.09", "H3–H(l) 2.14", "H2–H(l) 2.18"], "structure_Å": "C1 0.00 0.00 1.89; H2 0.39 0.64 2.71; H3 0.86 -0.38 1.30; H4 -0.51 -0.86 2.35; O5 -0.89 0.74 1.09; H6 -0.18 1.45 0.09; Ru(s) -1.51 0.22 -0.92; Ru(s) 0.52 1.82 -1.62; H(l) -1.29 -2.56 3.30; H(l) 1.07 -2.50 1.09; H(l) 2.41 1.26 2.18"}}, "notes": ["In RPBE the reactant lies above the free molecule at this structure, so barriers and rates from that state mean little there."], "doubts": ["The barrier to getting through the layer from the gas has no estimate here, and may be what limits this step."], "run_times": ["a search for a fragment's layers with the learned potential PET-MAD (178 atoms): 8,970 s on 16 vCPUs (AMD EPYC).", "anneals by molecular dynamics, and relaxations with a learned potential, and not DFT (136 atoms): 132 s on one shared H100.", "relaxations with a learned potential, and not DFT (136 atoms): 3 s on one shared H100.", "rev-vdW-DF2 relaxation of a slab in our DFT code, 5 runs (136 atoms): 142 to 361 s each on 16 vCPUs (AMD EPYC).", "rev-vdW-DF2 single point on a slab in our DFT code, with a search for lower electronic states, 3 runs (136 to 142 atoms): 41 to 722 s each on 16 vCPUs (AMD EPYC, Intel Xeon).", "a search for a fragment's poses with the learned potential PET-MAD (86 atoms): 232 s on 16 vCPUs (AMD EPYC).", "a search for a step's saddles with the learned potential PET-MAD, 2 runs (86 to 142 atoms): 542 to 1,284 s each on 16 vCPUs (AMD EPYC, Intel Xeon).", "a search for a fragment's poses among spectators with the learned potential PET-MAD (142 atoms): 1,343 s on 16 vCPUs (Intel Xeon).", "rev-vdW-DF2 search for a saddle and its ends in our DFT code, with the learned potential PET-MAD choosing the steps (142 atoms): 2,192 s on 16 vCPUs (AMD EPYC).", "r²SCAN+rVV10 single point on a slab in our DFT code, with a search for lower electronic states, 2 runs (136 to 142 atoms): 219 to 267 s each on 16 vCPUs (AMD EPYC).", "optB88-vdW single point on a slab in our DFT code, with a search for lower electronic states, 2 runs (136 to 142 atoms): 66 to 169 s each on 16 vCPUs (AMD EPYC, Intel Xeon).", "RPBE single point on a slab in our DFT code, with a search for lower electronic states, 2 runs (136 to 142 atoms): 90 to 96 s each on 16 vCPUs (AMD EPYC).", "rev-vdW-DF2 force constants of an adsorbate by finite differences in our DFT code (142 atoms): 757 s on 16 vCPUs (AMD EPYC)."]}